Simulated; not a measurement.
{"property": "capture of carriers at a defect's level", "host": "α-Al₂O₃", "formula": "Al2O3", "space_group": "R-3c", "defect": "Si on a site of Al", "symbol": "Si_Al", "level": "(0/-1)", "method": "Every value is calculated by DFT, and not measured, in our plane-wave PAW DFT code. Each is under its method's name: the screened hybrid HSE06; DD-r²SCAN, which is r²SCAN with a share of 1/ε∞ = 0.322 of unscreened exact exchange; the middle-range hybrid HISS; or plain r²SCAN, whose gap is too narrow. The cell has 190 sites, on r²SCAN's lattice, with one mean-value k-point and smooth cutoffs centred on 510 eV (HSE06 and HISS) and 540 eV (DD-r²SCAN and r²SCAN). Each charge's start came from a search of many sites, shapes and spins in r²SCAN and HSE06, on an earlier build. HSE06 relaxed those starts. To find two states that a downhill path joins, one charge's structure is then given the other charge and relaxed. Each method relaxed both states at those spins, and followed each along the line through the minima, with closed shells kept unpolarised. Lower electronic states were searched for at both minima's structures, and not at the other points. The points take a looser SCF tolerance than the default, which moved a test's energy by under 0.2 meV. Where the carrier leaves its orbital on the defect, the difference of the two curves is extended as a straight line. Levels have Kumagai and Oba's correction (Phys. Rev. B 89, 195205), and count from that method's own band edges. The ions beyond the cell are added, as a second vibration that a point charge displaces, to the relaxation energies, Huang–Rhys factors, light, barriers and cross-sections. Cross-sections follow Alkauskas, Yan and Van de Walle (Phys. Rev. B 90, 075202), on each method's anharmonic curves. All take HSE06's electron–phonon coupling with the bands within 26 meV of the edge, uncorrected for the cell's charge, and a point charge's Sommerfeld factor at HSE06's harmonic mean mass. That analysis is by our own code. There is no spin–orbit coupling, dispersion term, vibrational entropy or narrowing of the gap by vibrations.", "lab_check": {"result": "This kind missed most of the marks that were set before it was compared with measurements. Only its levels passed. The figures are HSE06's, mostly for Si, Ge and GaN, and no gate oxide or silicon nitride was checked.", "levels": "Passed in HSE06 and DD-r²SCAN, and missed in the other two. 55 of 57 were found, and missed by 0.13 eV on average (10% of the gap), and by up to 0.67. DD-r²SCAN's missed by 0.13, HISS's by 0.18 and r²SCAN's by 0.28. Differences within a host missed by 0.14 eV, which is 90% of their mean size, though those over 0.2 eV had the right sign in 93% of pairs. The only three in oxides (Ga₂O₃ and ZnO) were all about 0.4 eV too shallow (34 to 71% of their depth). HSE06's gaps of GaN and AlN are 8% too narrow, and the other hybrids' 5 to 16% too wide. Oxides' gaps may be further off.", "relaxation_energies": "Missed. 20 were too large by 0.17 eV on average (53% of the measured mean), as an offset and not a factor, and the other hybrids' were larger still. In GaN about 0.07 eV of that comes from how the measured ones are defined. Changes within a host were good to 28%, and those over 0.1 eV had the right sign in 96% of pairs. Ten phonon energies were 37% too low, largely as they leave out the ions beyond the cell.", "light": "Missed. All 16 energies were too low, by 0.45 eV on average (17%; DD-r²SCAN's missed by 12% and HISS's by 11%) and by up to 1.3 in ZnO, though changes over 0.2 eV within a host all had the right sign. Ten widths in GaN were within 11% on average, but their order was unreliable.", "cross_sections": "Missed badly. 30 of 44 got a value. The 16 that release under three times their relaxation energy were off by a median factor of 10, and by up to 10⁵. The other 14 were off by a median factor of about 6,000, and by up to 10¹⁰ or more, nearly all too low, as were all 7 at attractive centres.", "barriers": "Missed. The cross-sections' own had a value for only 11, which missed by 0.02 eV on average, or as much as their size. Of the 16 classical barriers on the curves, 8 were under 0.1 eV, and the rest were 0.12 to 2.3 eV. So a high barrier or a small cross-section here doesn't show that the real capture is slow."}, "known_error": "A random sample, of 69 levels of 25 defects, was repeated in HSE06 in a cell about twice as large, at one k-point. In gaps over 2 eV the levels moved by 0.3% of the gap on average, the relaxation energies by 1.5% of their mean and the barriers by 5% of theirs. In narrower gaps those were 1.3%, 7% and 27%, the last mostly in a few cases. Cross-sections typically moved under twofold, but at worst by over 10⁵ (in Ge). By the later, fuller set of those repeats, about one in nine distances between the minima, and one in seven Huang–Rhys factors, moved by 10% or more. Searching 26 crossings in all coordinates changed their barriers by about 20% of their mean, and lowered 5 by over 0.1 eV. In a small cell, VASP's HSE06 repeated 172 sums of the two relaxation energies to 0.3% of their mean in the wider gaps, and to 0.5% in the narrower. In one more it ended in another electronic state, and was 55% higher. A barrier that rests on an extended curve is rough. Searching 61 defects again, with three times the random moves, found a lower state at 7 of their 183 stable charges (4%).", "definitions": "Q is the mass-weighted distance along the straight line from the higher charge's minimum (x = 0) to the lower's (x = 1). A charge's relaxation energy is its energy at the other's structure above its own minimum. Its phonon energy is from the cell's curvature along Q about that minimum, and its Huang–Rhys factor counts the phonons in its relaxation. A barrier on the curves is the least classical energy at which the two states meet, with the carrier at its band's edge. Tunnelling or a crossing off the line can make a real activation energy far lower, and a repulsive centre's field adds to it. Marcus's is (released − λ)²/4λ, for the mean relaxation energy λ, where the two are within twofold. A capture is inverted if it releases more than the final charge's relaxation energy. Light's energies are vertical ones, between the level and that band's edge. They're given where they lie in the gap and both charges keep the carrier on the defect, and don't show that it glows. A width is at half height, for a Gaussian. It takes one vibration along the line for all those in the cell, and so is narrower than they would give wherever soft and stiff ones both take part. A cross-section is for direct capture by many phonons alone, into one final structure, and is the coefficient over √(3kT/m), with the density-of-states mass. It leaves out capture through excited or hydrogen-like states, other vibrations, Auger capture and light, so a real one can be far larger. The carrier is taken to be in its band, though many oxides trap holes by themselves. A host's atom between the sites, with an empty site beside it, has sometimes just swung aside by about 1 Å, with its bonds whole. A small v is a vacancy.", "notes_with_values_in_HSE06_unless_they_name_another_method": ["Some of these results are doubtful; see the notes after them."], "band_gap_eV": {"HSE06": 8.11, "DD-r²SCAN": 10.15, "HISS": 9.45, "r²SCAN": 7.15}, "level_above_valence_band_eV": {"HSE06": 6.86, "DD-r²SCAN": 8.17, "HISS": 7.69, "r²SCAN": 6.23}, "distance_between_the_minima_u½Å": {"HSE06": 1.63, "DD-r²SCAN": 1.79, "HISS": 1.8, "r²SCAN": 1.66}, "longest_move_of_an_atom_Å": {"HSE06": 0.16, "DD-r²SCAN": 0.18, "HISS": 0.18, "r²SCAN": 0.17}, "part_of_each_relaxation_energy_from_ions_beyond_the_cell_eV": 0.39, "states": [{"charge": 0, "net_spin_μB": 1, "structure_in_HSE06": "One Si lies on a 6-fold site of Al, with 3 O at 1.73 Å.", "relaxation_energy_eV": {"HSE06": 1.82, "DD-r²SCAN": 2.0, "HISS": 2.03, "r²SCAN": 1.8}, "phonon_energy_meV": {"HSE06": 69, "DD-r²SCAN": 67, "HISS": 67, "r²SCAN": 67}, "Huang_Rhys_factor": {"HSE06": 24.0, "DD-r²SCAN": 28.0, "HISS": 28.0, "r²SCAN": 25.0}}, {"charge": -1, "net_spin_μB": 0, "structure_in_HSE06": "One Si lies on a 6-fold site of Al, with 3 O at 1.83 Å.", "relaxation_energy_eV": {"HSE06": 1.64, "DD-r²SCAN": 1.86, "HISS": 1.92, "r²SCAN": 1.49}, "phonon_energy_meV": {"HSE06": 66, "DD-r²SCAN": 64, "HISS": 64, "r²SCAN": 64}, "Huang_Rhys_factor": {"HSE06": 22.0, "DD-r²SCAN": 27.0, "HISS": 27.0, "r²SCAN": 21.0}}], "electron_capture": {"reaction": "Si_Al(0) + e⁻ → Si_Al(-1)", "centre": "neutral", "energy_released_eV": {"HSE06": 1.26, "DD-r²SCAN": 1.98, "HISS": 1.76, "r²SCAN": 0.92}, "barrier_on_the_curves_eV": {"HSE06": 0.03, "DD-r²SCAN": 0.0, "HISS": 0.0, "r²SCAN": 0.08}, "Marcus's_barrier_eV": {"HSE06": 0.03, "DD-r²SCAN": 0.0, "HISS": 0.01, "r²SCAN": 0.08}, "emitted_light_eV": {"DD-r²SCAN": 0.12}, "absorbed_light_that_frees_the_carrier_eV": {"HSE06": 3.08, "DD-r²SCAN": 3.98, "HISS": 3.79, "r²SCAN": 2.72}, "doubts_on_the_cross_section": "A value over 1.1e-13 cm² passes what s-wave scattering allows at 300 K, so it only shows that the capture is very fast.", "direct_multiphonon_cross_section_at_300_K_cm²": {"HSE06": 6.4e-14, "DD-r²SCAN": 1.6e-13, "HISS": 1.4e-13, "r²SCAN": 1.9e-14}, "its_range_among_the_hybrids_in_decades": 0.4, "in_HSE06": {"coupling_eV_per_u½Å": 0.23, "coupling_taken_at": "Si_Al(-1)", "Sommerfeld_factor_at_300_K": 1.0, "coefficient_at_300_K_cm³_per_s": 1.2e-06, "cross_section_cm²": {"150 K": 9e-14, "450 K": 5.1e-14}, "its_activation_energy_near_300_K_eV": -0.01}}, "hole_capture": {"reaction": "Si_Al(-1) + h⁺ → Si_Al(0)", "centre": "attractive", "energy_released_eV": {"HSE06": 6.86, "DD-r²SCAN": 8.17, "HISS": 7.69, "r²SCAN": 6.23}, "barrier_on_the_curves_eV": {"HSE06": "over 2.5", "DD-r²SCAN": "over 2.5", "HISS": "over 2.5", "r²SCAN": "over 2.5"}, "Marcus's_barrier_eV": {"HSE06": "over 2.5", "DD-r²SCAN": "over 2.5", "HISS": "over 2.5", "r²SCAN": "over 2.5"}, "emitted_light_eV": {"HSE06": 5.04, "DD-r²SCAN": 6.17, "HISS": 5.66, "r²SCAN": 4.43}, "its_width_at_0_K_eV": {"HSE06": 0.86, "DD-r²SCAN": 0.89, "HISS": 0.89, "r²SCAN": 0.85}, "absorbed_light_that_frees_the_carrier_eV": {"DD-r²SCAN": 10.03}, "doubts_on_the_cross_section": "In HSE06 the capture releases over three times its relaxation energy, where one vibration gives far too little, and other routes usually take over. An attractive centre often captures much faster through its hydrogen-like states.", "direct_multiphonon_cross_section_at_300_K_cm²": {"HSE06": "under 1e-24", "DD-r²SCAN": "under 1e-24", "HISS": "under 1e-24", "r²SCAN": "under 1e-24"}, "in_HSE06": {"coupling_eV_per_u½Å": 0.012, "coupling_taken_at": "Si_Al(0)", "Sommerfeld_factor_at_300_K": 15.0}}, "agreement_between_methods": {"the_level_lies": {"in the gap's upper half": "HSE06, DD-r²SCAN, HISS and r²SCAN"}, "the_lower_barrier_on_the_curves_is": {"the electron's": "HSE06, DD-r²SCAN, HISS and r²SCAN"}, "the_electron's_capture_is": {"not inverted": "HSE06, HISS and r²SCAN", "inverted": "DD-r²SCAN"}, "the_hole's_capture_is": {"inverted": "HSE06, DD-r²SCAN, HISS and r²SCAN"}, "range_of_λ_among_the_hybrids_as_percent_of_its_mean": 13}, "atoms_in_HSE06": {"orbital_that_takes_the_carrier": "By Löwdin's projections at x = 0.5 and one k-point, which can make like atoms differ, it has 52% on Si1 (mostly s), 6% on O6 (mostly p), 6% on O4 (mostly p) and 6% on O5 (mostly p), and 2% on the half of the atoms that is furthest from the defect.", "bonds_and_near_distances_that_change_most_Å_from_0_to_-1": ["O2–Si1 1.727 → 1.827", "O3–Si1 1.727 → 1.827", "O1–Si1 1.727 → 1.826", "Al2–O2 1.981 → 1.892", "O1–Al1 1.981 → 1.892", "Al3–O3 1.981 → 1.892"], "columns": "atom | place at x = 0, in Å from the defect's middle | move to x = 1, in Å | moments at x = 0 and 1, in μB | Bader charges likewise", "nearest_atoms": ["Si1 | 0.00 0.00 0.00 | 0.00 0.00 0.01 | 0.43 0.00 | 2.49 1.79", "O1 | 0.72 1.43 0.64 | 0.03 0.08 0.07 | 0.05 0.00 | -1.73 -1.75", "O2 | 0.88 -1.34 0.64 | 0.06 -0.06 0.07 | 0.05 0.00 | -1.73 -1.75", "O3 | -1.60 -0.09 0.64 | -0.08 -0.02 0.07 | 0.05 0.00 | -1.73 -1.75", "O4 | 1.58 -0.04 -1.71 | 0.10 -0.05 -0.13 | 0.09 0.00 | -1.69 -1.71", "O5 | -0.76 1.38 -1.71 | -0.01 0.10 -0.13 | 0.09 0.00 | -1.69 -1.71", "O6 | -0.82 -1.35 -1.71 | -0.09 -0.06 -0.13 | 0.09 0.00 | -1.69 -1.71", "Al1 | -0.01 2.77 1.92 | 0.01 0.00 0.00 | 0.01 0.00 | 2.59 2.59", "Al2 | 2.40 -1.38 1.92 | -0.01 -0.01 0.00 | 0.01 0.00 | 2.59 2.59", "Al3 | -2.39 -1.39 1.92 | -0.01 0.01 0.00 | 0.01 0.00 | 2.59 2.59"]}, "curves_in_HSE06": {"columns": "x | Q in u½Å | the cell's energy in eV above its own minimum, of Si_Al(0) | of Si_Al(-1). Brackets mark a point that the curve leaves out, as one charge's electrons are changing their state there or before it, and a dash one that wasn't obtained.", "points": ["-1.94 | -3.15 | (3.214) | –", "-1.00 | -1.62 | 1.234 | (2.880)", "-0.63 | -1.03 | 0.587 | (2.410)", "-0.31 | -0.50 | 0.143 | (1.857)", "0.00 | 0.00 | 0.000 | 1.240", "0.25 | 0.41 | 0.093 | 0.746", "0.50 | 0.81 | 0.367 | 0.343", "0.75 | 1.22 | 0.814 | 0.087", "1.00 | 1.63 | 1.424 | 0.000", "1.32 | 2.15 | 2.418 | 0.142", "1.65 | 2.69 | 3.719 | 0.598", "2.00 | 3.26 | 5.314 | 1.397", "2.37 | 3.87 | 7.244 | 2.594"]}, "host_crystal": {"primitive_cell_Å": ["-4.7596 0.0000 0.0000", "2.3798 -4.1219 0.0000", "-2.3798 1.3740 4.3321"], "supercell_matrix": [[-2, -3, -1], [0, 2, -1], [3, 0, -1]], "nearest_image_Å": 12.7, "means_over_directions_in_r²SCAN": {"optical_permittivity": 3.1, "static_permittivity": 10.1, "mean_longitudinal_optical_phonon_meV": 108}, "masses_of_one_band_and_valley_in_HSE06": {"electron": {"density_of_states": 0.38, "harmonic_mean": 0.38}, "hole": {"density_of_states": 2.1, "harmonic_mean": 0.9}}}, "notes_on_the_results": {"notes_with_values_in_HSE06_unless_they_name_another_method": ["Si_Al(0) is never the lowest charge (a negative U), by at least 0.62 eV: +1 and -1 are equal at 7.03 eV from the valence band's edge.", "This Si_Al(-1) lies 0.45 eV above the lowest that was found at that charge, and so is metastable. The level between the two charges' lowest states is at 6.41 eV from the valence band's edge."]}, "run_times": ["HSE06 relaxation and search for lower electronic states in our DFT code, 4 runs (190 atoms): 19 to 22 s each on one H100.", "HSE06 in our DFT code: both charges' relaxations, the points of both curves, and the searches for lower electronic states (190 atoms): 137 s on one H100.", "HSE06 relaxation of the perfect supercell, and band edges in the primitive cell, in our DFT code (190 atoms): 22 s on one H200.", "HSE06 electron–phonon couplings with the band edges in our DFT code (190 atoms): 108 s on one H100.", "DD-r²SCAN in our DFT code: both charges' relaxations, the points of both curves, and the searches for lower electronic states (190 atoms): 184 s on one H100.", "DD-r²SCAN relaxation of the perfect supercell, and band edges in the primitive cell, in our DFT code (190 atoms): 14 s on one H200.", "HISS in our DFT code: both charges' relaxations, the points of both curves, and the searches for lower electronic states (190 atoms): 179 s on one H100.", "HISS relaxation of the perfect supercell, and band edges in the primitive cell, in our DFT code (190 atoms): 28 s on one H200.", "r²SCAN in our DFT code: both charges' relaxations, the points of both curves, and the searches for lower electronic states (190 atoms): 664 s on 32 vCPUs (AMD EPYC 9755).", "r²SCAN relaxation of the perfect supercell, and band edges in the primitive cell, in our DFT code (190 atoms): 12 s on 32 vCPUs (AMD EPYC)."]}